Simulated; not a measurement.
{"formula": "ZnBeF4", "space_group": "I-4", "property": "relaxed structure and formation energy", "method": {"name": "r²SCAN", "program": "dft", "known_error": "On oxides and halides in our tests, it missed measured formation enthalpies by 0.07 eV per atom and volumes by 1% on average. Its competing phases and elements may have used any of our builds. Put on one zero, their energies agreed within 0.13 meV per atom in nine of ten, but about one magnetic run in fifty ended in another state."}, "notes": ["A learned potential took the relaxation's first steps, and DFT finished it. No distortion of lower symmetry was looked for, except any that an order of spins or orbitals brings, so the crystal may be unstable against one.", "The hull is built from a list of measured and predicted phases of these elements, in the same method. Most of those were relaxed by a learned potential and then loosely by DFT, which in a few left the potential's cell as it was.", "The formation energy is relative to hcp Zn, hcp Be and F₂ molecules.", "Our list of phases has no other structure of this formula, so none was compared.", "The gap of a halide in r²SCAN is typically 25 to 35% too narrow, by our tests."], "structure": {"cell": {"a": 5.044, "c": 7.61}, "sites": [["Zn", "2a", 0, 0, 0], ["Be", "2c", 0, 0.5, 0.25], ["F", "8g", 0.1356, 0.2861, 0.1353]], "relaxed_in": "r²SCAN", "before_relaxation": {"source": "a calculated one from the Alexandria database", "space_group": "I-4", "cell": {"a": 5.197, "c": 7.64}, "sites": [["Zn", "2a", 0, 0, 0], ["Be", "2c", 0, 0.5, 0.25], ["F", "8g", 0.1284, 0.287, 0.1349]]}}, "values": {"formation_energy_eV_per_atom": -2.949, "energy_above_hull_meV_per_atom": 98, "cohesive_energy_eV_per_atom": 4.41, "band_gap_eV": 6.42, "gap_is_direct": false, "least_direct_gap_eV": 6.49, "density_g_per_cm3": 2.58, "volume_Å3_per_atom": 16.13, "magnetic_order": "none", "dimensions_of_bonding": 3, "is_polar": false, "nearest_neighbours_Å": {"Be–F": 1.55, "Zn–F": 1.9}, "neighbours": {"Zn": "4 F at 1.90 Å [ZnF₄ tetrahedron, angles 107 to 114°]", "Be": "4 F at 1.55 Å [BeF₄ tetrahedron]", "F": "1 Be at 1.55 Å and 1 Zn at 1.90 Å"}, "shortest_distances_of_other_pairs_Å": {"Zn–Be": 3.16}, "lowest_mixture_of_other_formulas": [{"formula": "BeF2", "space_group": "P3_121", "share_of_atoms": 0.5, "formation_energy_eV_per_atom": -3.503, "structure_is_from": "the Materials Project"}, {"formula": "ZnF2", "space_group": "P4_2/mnm", "share_of_atoms": 0.5, "formation_energy_eV_per_atom": -2.591, "structure_is_from": "the Materials Project"}], "energy_above_that_mixture_meV_per_atom": 98}, "notes_on_the_results": {"notes": ["Through its 4 F, Zn shares corners with 4 Be. Through its 4 F, Be shares corners with 4 Zn.", "No moments survive from a start with parallel spins.", "The band gap is indirect, from the zone-boundary point k = (0.5, 0, 0.5) to Γ. The least direct gap lies at Γ. Here k is in the reciprocal axes of the conventional cell."]}, "run_times": {"relaxation_and_ground_state": ["The learned potential PET-MAD, first guess at the structure, which DFT may not use (6 atoms): 11 s on 4 vCPUs (Intel Xeon).", "r²SCAN single point, 2 runs (6 atoms): 6 s (5×5×5 k-mesh, spin-polarised) and 8 s (432 k-points) on 4 vCPUs (Intel Xeon).", "r²SCAN relaxation (6 atoms, 5×5×5 k-mesh, 8 steps): 10 s on 4 vCPUs (Intel Xeon).", "r²SCAN single point with band energies, 2 runs (6 atoms, 5×5×5 k-mesh): 7 s (bands at 79 k-points) and 8 s (bands at 10 k-points) on 4 vCPUs (Intel Xeon).", "Together these used 3.3 vCPU-minutes."]}}